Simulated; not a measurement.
{"formula": "ZrRh3B", "space_group": "Pm-3m", "property": "orbital make-up of the electronic states", "method": {"name": "r²SCAN, with Löwdin's projections of the states", "program": "our DFT code", "known_error": "In our tests on 61 crystals, our DFT code and VASP agreed within 0.05 eV on a centre and 1 point on a share nine times in ten, but another choice of orbitals often changes a share by 10 to 60% of itself, and typically moves a centre by 0.1 eV, or by 0.3 for an early metal's d and 0.7 for a metal's p."}, "notes": ["Our DFT code projects the states on free atoms' orbitals, made orthogonal by Löwdin's method, and our own script averages over energy, so counts and shares are approximate.", "A shell's centre is the mean energy of the middle 80% of its filled states, over all its element's atoms, and its marks are the means around their 10% and 90% points. Its count includes its share of the bonds, so a formally empty shell has one too.", "Energies are from the Fermi level, and states are counted down to −12 eV, or −17 for Zr 4d and B 2p. A shell may have gaps between its marks, so its centre is a mean and needn't be a level. Weight in a distant band can pull a mark far out, and the centre too.", "Densities of states are of both spins, and are converged to about 5%, except beside narrow peaks and in dips. Those at the Fermi level are averaged over about 0.1 eV, so beside a steep edge they take in its tail.", "The rest of the states lies in shells that aren't named, such as most elements' outer s, or in no orbital, as between the atoms. Most metals' empty p shells aren't projected on, so their neighbours' counts and shares take in part of that weight."], "values": {"filled_shells": {"Zr 4d": {"electrons_per_atom": 2.6, "centre_eV": -3.49, "lower_mark_eV": -5.4, "upper_mark_eV": -1.8}, "Rh 4d": {"electrons_per_atom": 8.3, "centre_eV": -3.38, "lower_mark_eV": -5.9, "upper_mark_eV": -1.3}, "B 2p": {"electrons_per_atom": 2.4, "centre_eV": -5.29, "lower_mark_eV": -7.1, "upper_mark_eV": -2.3}}, "states_at_the_fermi_level_per_eV_per_atom": 0.017, "mean_states_per_eV_per_atom_in_ranges_from_the_fermi_level": {"−1.5 to 0 eV": 0.41, "−0.3 to 0 eV": 0.063, "0 to 0.3 eV": 0.021, "0 to 1.5 eV": 0.88}, "shares_at_the_fermi_level_percent": {"Rh 4d": 55, "B 2p": 10, "Zr 4d": 3, "the rest": 32}, "states_at_the_fermi_level_per_eV_per_atom_of_its_element": {"Zr 4d": 0.002, "Rh 4d": 0.015, "B 2p": 0.008}}, "structure": {"cell": {"a": 4.11}, "sites": [["Zr", "1a", 0, 0, 0], ["Rh", "3c", 0, 0.5, 0.5], ["B", "1b", 0.5, 0.5, 0.5]], "relaxed_in": "r²SCAN", "starting_structure": "a calculated one from the Materials Project"}, "ground_state": {"method": "r²SCAN", "program": "our DFT code", "energy_above_hull_meV_per_atom": 36, "magnetic_order": "none"}, "notes_on_the_results": {"notes": ["Within 1.5 eV of the Fermi level the density of states, per eV and atom and averaged over about 0.1 eV, is highest (2.00) at +1.25 eV. It stays above half of that from +0.73 to +1.48 eV. Within 1.5 eV of the Fermi level it is lowest (0.014) at −0.05 eV."]}, "run_times": {"this_property": ["Our DFT code, r²SCAN single point with density of states (5 atoms, 9×9×9 k-mesh, 16×16×16 k-mesh for the density of states): 8 s on 4 vCPUs (Intel Xeon)."]}}